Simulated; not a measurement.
{"formula": "Mn3F8·12H2O", "space_group": "P-1", "property": "magnetic ground state among collinear orders", "method": {"name": "r²SCAN+U+rVV10 (U = 1.7 eV on Mn)", "program": "dft", "known_error": "On oxides and halides with a U in our tests, it told rightly whether a magnet has a net moment or is an antiferromagnet in 158 of 184, missed measured ordered moments by 0.3 μB on average, and gave an order to 10 of 11 that really have none. Its competing phases and elements may have used any of our builds. Put on one zero, their energies agreed within 0.13 meV per atom in nine of ten, but about one magnetic run in fifty ended in another state."}, "notes": ["The moments are spins alone, and a site's is that within a sphere whose radius is about 0.4 of its atom's shortest bond.", "A label such as Mn1 counts that element's sites, in the structure's order.", "In our tests on oxides of divalent Mn or Ni, the gap in r²SCAN with a U was mostly too narrow, by up to 1.8 eV."], "caution": "Some of these results are doubtful; see the notes after them.", "values": {"magnetic_order": "ferromagnetic", "kind_of_order_is_decided_in_this_method": false, "net_moment_μB_per_formula_unit": 13.0, "magnetisation_T": 0.37, "site_moments_μB": {"Mn1": 4.25, "Mn2": 3.28}, "list_of_orders": [{"order": "spins opposed in all of the Mn2–Mn2 pairs at 4.77 Å, none at 5.06 Å and none of the Mn1–Mn2 pairs at 5.57 Å", "energy_meV_per_magnetic_atom": -0.1}, {"order": "parallel spins", "energy_meV_per_magnetic_atom": 0}, {"order": "spins opposed in all of the Mn2–Mn2 pairs at 4.77 Å, none at 5.06 Å and all of the Mn1–Mn2 pairs at 5.57 Å", "energy_meV_per_magnetic_atom": 0.0}]}, "structure": {"cell": {"a": 6.074, "b": 8.843, "c": 9.198, "alpha": 109.81, "beta": 102, "gamma": 108.95}, "sites": [["Mn", "1a", 0, 0, 0], ["Mn", "2i", 0.1467, 0.6919, 0.3773], ["O", "2i", 0.0435, 0.943, 0.7618], ["O", "2i", 0.1778, 0.2883, 0.0657], ["O", "2i", 0.2317, 0.4231, 0.6228], ["O", "2i", 0.3439, 0.0016, 0.1098], ["O", "2i", 0.417, 0.7033, 0.0251], ["O", "2i", 0.4803, 0.2187, 0.6533], ["H", "2i", 0.0201, 0.0066, 0.3074], ["H", "2i", 0.0974, 0.3234, 0.987], ["H", "2i", 0.1179, 0.8715, 0.7033], ["H", "2i", 0.1868, 0.365, 0.1754], ["H", "2i", 0.2376, 0.4552, 0.5316], ["H", "2i", 0.2648, 0.594, 0.956], ["H", "2i", 0.3269, 0.3524, 0.6241], ["H", "2i", 0.3558, 0.0967, 0.5786], ["H", "2i", 0.3814, 0.8979, 0.0709], ["H", "2i", 0.4663, 0.0859, 0.2199], ["H", "2i", 0.4585, 0.304, 0.0263], ["H", "2i", 0.4968, 0.7608, 0.2306], ["F", "2i", -0.0059, 0.3943, 0.8499], ["F", "2i", 0.1356, 0.909, 0.4122], ["F", "2i", 0.1751, 0.4819, 0.3515], ["F", "2i", 0.2892, 0.7789, 0.6037]], "relaxed_in": "r²SCAN+U+rVV10 (U = 1.7 eV on Mn)", "starting_structure": "a calculated one from the Materials Project"}, "ground_state": {"method": "r²SCAN+U+rVV10", "program": "dft", "energy_above_hull_meV_per_atom": 0}, "notes_on_the_results": {"notes": ["By their coarse meshes of k-points, the list's energies can be several meV off.", "The lowest orders that were compared lie within 1 meV per magnetic atom of each other, so in this method the crystal would order only below about 10 K, if at all, unless other pairs of spins couple more strongly.", "The magnetic order is undecided, since the lowest states are too close to rank with confidence. One of them has opposed spins and no net moment, and the values are for another.", "No state is clearly lower than this one, of those found from 18 collinear starts. The list's distances and energies, per Mn, are from rougher runs with fewer k-points, on the structure relaxed from parallel spins. With the full k-points, and relaxed only where that promised a gain, the best other state lies 0.1 meV per Mn lower. That is so slight that parallel spins are shown by convention. The list leaves out further states, from +0.1 up.", "The electrons with a U may settle in several states, and this is the lowest that a search found in this cell."]}}